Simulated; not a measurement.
{"formula": "V2MnPd9", "space_group": "P4/mmm", "property": "altermagnetism and spin splitting", "method": {"name": "r²SCAN", "program": "dft", "known_error": "Its classing of a given order agreed with a second analysis for all 137 antiferromagnets in our tests, so it is as sure as the calculated order and structure."}, "notes": ["In the calculated order, spins are opposed in all of the Mn–Mn pairs at 3.87 Å and in all of the V–V pairs at 3.87 Å. The real crystal's pattern can be another.", "The remaining notes are on the crystal's structure and ground state.", "r²SCAN can give a metal moments that are too large, or that the real one lacks, and can choose the wrong order."], "values": {"is_altermagnet": false, "largest_spin_moment_within_a_sphere_μB": 4.25}, "structure": {"cell": {"a": 3.867, "c": 11.78}, "sites": [["V", "2g", 0, 0, 0.3295], ["Mn", "1a", 0, 0, 0], ["Pd", "1c", 0.5, 0.5, 0], ["Pd", "2e", 0, 0.5, 0.5], ["Pd", "2h", 0.5, 0.5, 0.3358], ["Pd", "4i", 0, 0.5, 0.1718]], "relaxed_in": "r²SCAN", "starting_structure": "a calculated one from the Alexandria database"}, "ground_state": {"method": "r²SCAN", "program": "dft", "energy_above_hull_meV_per_atom": 6, "magnetic_order": "antiferromagnetic"}, "notes_on_the_results": {"notes": ["It isn't an altermagnet, since a translation takes one spin's atoms to the other's, which makes the two spins' bands the same at every k-point. None of the orders that were searched is one."]}}